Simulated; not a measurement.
{"formula": "LaThVN4", "space_group": "Cmcm", "property": "band gap", "method": {"name": "HSE06, without phonons or spin–orbit coupling, but for the values that name the coupling", "program": "dft", "known_error": "In our tests HSE06 closed several narrow gaps, of up to 0.3 eV, and an optical one of 0.75 eV. A zero can also be false where the real crystal has a lower symmetry."}, "notes": ["The calculation keeps the crystal's symmetry, so it could miss a gap that needs orbitals or charges to order, or atoms to pair."], "caution": "The crystal's structure or ground state is in some doubt; see the notes after the results.", "structure": {"cell": {"a": 5.43, "b": 12.9, "c": 5.407}, "sites": [["La", "4c", 0, 0.1096, 0.25], ["Th", "4c", 0, 0.3918, 0.25], ["V", "4c", 0, 0.7667, 0.25], ["N", "4c", 0, 0.5688, 0.25], ["N", "4c", 0, 0.9088, 0.25], ["N", "8d", 0.25, 0.25, 0]], "relaxed_in": "r²SCAN", "starting_structure": "a calculated one from the Alexandria database"}, "values": {"band_gap_eV": 0.0, "band_gap_with_spin_orbit_eV": 0.0}, "ground_state": {"method": "r²SCAN", "program": "dft", "energy_above_hull_meV_per_atom": 16, "band_gap_eV": 0.0, "band_gap_with_spin_orbit_eV": 0.0, "magnetic_order": "none"}, "notes_on_the_results": {"notes": ["The valence and conduction bands overlap, by at least 0.35 eV.", "When HSE06 is made self-consistent with spin–orbit coupling, any gap is still under 0.05 eV.", "The remaining notes are on the crystal's structure and ground state.", "The ground state's bands, in r²SCAN, touch or overlap only slightly, and that functional can close a real gap."]}, "run_times": {"this_property": ["HSE06 single point with band energies (14 atoms, 90 k-points, bands at 6 k-points): 31 s on 16 vCPUs (Intel Xeon).", "HSE06 single point (14 atoms, 90 k-points): 22 s on 16 vCPUs (Intel Xeon).", "HSE06+SOC single point with band energies (14 atoms, 90 k-points, bands at 3 k-points): 2.2 min on 32 vCPUs (Intel Xeon).", "Together these used 85 vCPU-minutes."]}}